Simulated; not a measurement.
{"formula": "K3SmAs2S8", "space_group": "C2/c", "property": "refractive index and optical absorption", "method": {"name": "r²SCAN+rVV10 by independent particles, moved to HSE06's gap, without excitons, local fields, phonons or spin–orbit coupling", "program": "our DFT code"}, "notes": ["Local fields, which are strong in a molecule or a molecular ion, would lower the index most along its bonds, and can halve the birefringence. The 4f electrons of Sm are held in the core, so every transition from or to them is missing, and the real crystal can absorb light below these onsets.", "The onsets share the error of HSE06's gap. In our tests on six semiconductors with 4f electrons in the core, HSE06's gap was narrower than the measured one, mostly an edge of absorption, by 0.35 eV on average and by up to 0.6.", "Coordinates of k are in the reciprocal axes of the conventional cell.", "The remaining notes are on the crystal's structure and ground state.", "Sm is calculated as trivalent, with its 4f electrons held in the core, so their moment and levels are left out. Its PAW file is pslibrary's, regenerated with an added f projector that was set by agreement with VASP.", "Sm's empty 4f level may really lie below the conduction band, and narrow the gap.", "The gap in r²SCAN+rVV10 is typically 20 to 30% too narrow, by our tests."], "values": {"refractive_index_at_long_wavelengths": 2.11, "electronic_permittivity": 4.47, "refractive_index_at_589_nm": 2.21, "refractive_index_at_589_nm_by_polarisation": {"at 31° from a": 2.13, "at 57° from c": 2.22, "along b": 2.26}, "birefringence_at_long_wavelengths": 0.099, "birefringence_at_589_nm": 0.131, "abbe_number": 15, "onset_of_direct_absorption_at_1_per_μm_eV": 3.19, "onset_above_band_gap_eV": 0.43, "onset_of_direct_absorption_at_10_per_μm_eV": 3.58, "direct_absorption_at_589_nm_per_μm": 0, "efficiency_of_an_ideal_solar_cell_0.5_μm_thick_by_direct_absorption_percent": 2.8}, "structure": {"cell": {"a": 10.365, "b": 18.595, "c": 8.753, "beta": 116.46}, "sites": [["K", "4a", 0, 0, 0], ["K", "4e", 0, 0.2362, 0.25], ["K", "4e", 0, 0.4957, 0.25], ["Sm", "4e", 0, 0.7435, 0.25], ["As", "8f", 0.219, 0.3785, 0.1047], ["S", "8f", 0.0118, 0.3576, 0.5161], ["S", "8f", 0.1833, 0.1755, 0.6488], ["S", "8f", 0.2005, 0.1714, 0.0618], ["S", "8f", 0.2456, 0.0085, 0.872]], "relaxed_in": "r²SCAN+rVV10", "starting_structure": "a measured one from the Crystallography Open Database"}, "ground_state": {"method": "r²SCAN+rVV10", "program": "our DFT code", "energy_above_hull_meV_per_atom": 0, "magnetic_order_without_4f_moments": "none"}, "notes_on_the_results": {"notes": ["Every transition is moved up by 0.77 eV, which makes the least direct gap 2.90 eV, as in HSE06. The band gap in HSE06 is 2.76 eV, and without phonons nothing is absorbed between the two.", "The transition across r²SCAN+rVV10's least direct gap, at the zone-boundary point k = (0, 1, 0), is forbidden or nearly so: its Kane energy 2|p|²/m is under 0.01 eV. The first transition at that point whose mean Kane energy is 1 eV or more lies 2.10 eV higher.", "Some polarisation reaches 1 per μm at 3.09 eV, and at 3.37 eV all of them do, a spread of 0.28 eV. The first polarisation lies along b and the last at 6° from c, 90° apart.", "Up to 10 eV, the mean ε₂, smoothed, has peaks of 2.0 at 4.0 eV, 8.6 at 7.6 eV and 5.7 at 9.5 eV.", "Sunlight (AM1.5G) offers 3.4 mA/cm² above the band gap of 2.76 eV, of which a film 500 nm thick on a mirror, with no reflection at its front, absorbs 1.2 by direct transitions. With only the radiative loss of a perfect absorber with that gap, a film's efficiency would be 2.8%."], "on_the_method": {"known_error": "We have no test with 4f electrons held in the core, and in our tests on 54 other crystals with direct gaps over 1.2 eV, it missed the refractive index measured below the gap by 3% on average."}}, "run_times": {"this_property": ["Our DFT code, HSE06 single point with band energies (28 atoms, 12 k-points, bands at 3 k-points): 88 s on 32 vCPUs (AMD EPYC).", "Our DFT code, r²SCAN+rVV10 single point with independent-particle optics, 2 runs (28 atoms, 24 k-points): 21 s (1 k-point for the optics, 60 empty bands) and 4.6 min (145 empty bands) on 16 vCPUs (AMD EPYC).", "Together these used 2.1 vCPU-hours."]}}